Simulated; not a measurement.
{"formula": "ZrCo", "space_group": "Pm-3m", "property": "magnetocrystalline anisotropy and orbital moments", "method": {"name": "r²SCAN with spin–orbit coupling, by second variation with a local stand-in for r²SCAN's exchange–correlation kernel in the spins' response", "program": "dft", "known_error": "We haven't tested its orbital moments against measurements."}, "notes": ["Orbital moments are means over a site's atoms, within atomic spheres, in second variation, and positive where parallel to the atom's spin.", "The finest k-mesh has 1,024 points, with 33 empty bands and a smearing of 0.1 eV.", "The remaining notes are on the crystal's structure and ground state.", "r²SCAN can give a metal moments that are too large, or that the real one lacks, and can choose the wrong order."], "structure": {"cell": {"a": 3.209}, "sites": [["Zr", "1a", 0, 0, 0], ["Co", "1b", 0.5, 0.5, 0.5]], "relaxed_in": "r²SCAN", "starting_structure": "a measured one from the Crystallography Open Database"}, "values": {"anisotropy_constant_MJ_per_m3": null, "spin_magnetisation_T": 0.35, "orbital_moments_μB": {"spins along a": {"Zr": -0.008, "Co": 0.049}}}, "ground_state": {"method": "r²SCAN", "program": "dft", "energy_above_hull_meV_per_atom": 0, "magnetic_order": "ferromagnetic"}, "notes_on_the_results": {"notes": ["Spin–orbit coupling is added to the collinear state by second variation. In r²SCAN the spin moments within atomic spheres are Zr −0.21, Co 1.50 μB.", "The crystal and its order are cubic, so to second order in the coupling no direction is favoured. The fourth-order constant that is left isn't calculated. In a metal it is usually some hundredths of a MJ/m³, but can be much more where an atom has a large orbital moment."]}, "run_times": {"this_property": ["r²SCAN single point with force-theorem magnetic anisotropy (2 atoms, 1,024 k-points, spin-polarised): 6 s on 4 vCPUs (AMD EPYC)."]}}